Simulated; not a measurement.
{"formula": "Ni2Pd8Cu", "space_group": "C2/m", "property": "magnetic ground state among collinear orders", "method": {"name": "r²SCAN", "program": "dft", "known_error": "On metals of V to Ni other than oxides and halides in our tests, it told rightly whether a magnet has a net moment or is an antiferromagnet in 82 of 96, made strong magnets' net moments 14% too large on average, and gave moments to 13 of 22 that have no magnetic order. Its competing phases and elements may have used any of our builds. Put on one zero, their energies agreed within 0.13 meV per atom in nine of ten, but about one magnetic run in fifty ended in another state."}, "notes": ["The moments are spins alone, and a site's is that within a sphere whose radius is about 0.4 of its atom's shortest bond.", "A label such as Pd1 counts that element's sites, in the structure's order.", "Moments that are too large can reverse the polarisation's sign, as they do in iron.", "In our tests r²SCAN made most magnetic metals' net moments too large, a few by over half. A weak moment can be several times too large, and even a large one may not be real."], "caution": "Some of these results are doubtful; see the notes after them.", "values": {"magnetic_order": "ferromagnetic", "kind_of_order_is_decided_in_this_method": true, "net_moment_μB_per_formula_unit": 4.49, "magnetisation_T": 0.34, "site_moments_μB": {"Ni": 1.19, "Pd1": 0.28, "Pd2": 0.3, "Pd3": 0.31, "Pd4": 0.26, "Cu": 0.04}, "spin_polarisation_at_fermi_level_percent": -55, "list_of_orders": [{"order": "parallel spins", "energy_meV_per_magnetic_atom": 0}, {"order": "spins opposed in none of the Ni–Ni pairs at 2.76 Å, none at 4.67 Å and half at 5.96 Å", "energy_meV_per_magnetic_atom": 11.1}, {"order": "spins opposed in none of the Ni–Ni pairs at 2.76 Å, none at 4.67 Å and all at 5.96 Å", "energy_meV_per_magnetic_atom": 23}, {"order": "spins opposed in none of the Ni–Ni pairs at 2.76 Å, all at 4.67 Å and none at 5.96 Å", "energy_meV_per_magnetic_atom": 45}, {"order": "spins opposed in all of the Ni–Ni pairs at 2.76 Å, none at 4.67 Å and all at 5.96 Å", "energy_meV_per_magnetic_atom": 61}]}, "structure": {"cell": {"a": 13.719, "b": 3.865, "c": 6.075, "beta": 106.4}, "sites": [["Ni", "4i", 0.2729, 0, 0.3611], ["Pd", "4i", 0.0968, 0, 0.4594], ["Pd", "4i", 0.181, 0, 0.9197], ["Pd", "4i", 0.3575, 0, 0.8016], ["Pd", "4i", 0.4543, 0, 0.2674], ["Cu", "2a", 0, 0, 0]], "relaxed_in": "r²SCAN", "starting_structure": "a calculated one from the Alexandria database"}, "ground_state": {"method": "r²SCAN", "program": "dft", "energy_above_hull_meV_per_atom": 20}, "notes_on_the_results": {"notes": ["By their coarse meshes of k-points, the list's energies can be several meV off.", "The polarisation is averaged over about 0.1 eV, and is negative since it favours the minority spin.", "This is the lowest state found from 15 collinear starts. The list's distances and energies, per Ni, are from rougher runs with fewer k-points, on the structure relaxed from parallel spins. With the two compared states relaxed and with the full k-points, the best other state of short period (spins opposed in none of the pairs at 2.76 Å, none at 4.67 Å and all at 5.96 Å) lies 21 meV per Ni higher. An order that turns over less often, as with two layers up and two down, or unevenly, as with one spin in four, lies closer to parallel spins, at +9.8 meV per Ni with the full k-points, but isn't counted as the best other state. The list leaves out further states, from +50 up."]}}